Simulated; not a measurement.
{"formula": "Ba4Cu3O6Se", "space_group": "Im-3m", "property": "orbital make-up of the electronic states", "method": {"name": "r²SCAN, with Löwdin's projections of the states", "program": "our DFT code", "known_error": "In our tests on 61 crystals, our DFT code and VASP agreed within 0.05 eV on a centre and 1 point on a share nine times in ten, but another choice of orbitals often changes a share by 10 to 60% of itself, and typically moves a centre by 0.1 eV, or by 0.3 for an early metal's d and 0.7 for a metal's p."}, "notes": ["Our DFT code projects the states on free atoms' orbitals, made orthogonal by Löwdin's method, and our own script averages over energy, so counts and shares are approximate.", "A shell's centre is the mean energy of the middle 80% of its filled states, over all its element's atoms, and its marks are the means around their 10% and 90% points. Its count includes its share of the bonds, so a formally empty shell has one too.", "What a shell has below the lowest energy that is counted, as in the 2s bands of N, O and F, is left out, so its count can be short.", "Energies are from the Fermi level, and states are counted down to −12 eV, or −17 for Ba 5p. A shell may have gaps between its marks, so its centre is a mean and needn't be a level. Weight in a distant band can pull a mark far out, and the centre too.", "Densities of states are of both spins, and are converged to about 5%, except beside narrow peaks and in dips. Those at the Fermi level are averaged over about 0.1 eV, so beside a steep edge they take in its tail.", "The rest of the states lies in shells that aren't named, such as most elements' outer s, or in no orbital, as between the atoms. Most metals' empty p shells aren't projected on, so their neighbours' counts and shares take in part of that weight.", "The empty d shell of Ba is projected on for the shares, and not for the counts.", "The d shell of Ba is wide enough to take in part of the neighbours' states, so its weight at the Fermi level can be too high.", "These states are calculated without spin–orbit coupling, which would split Ba 5p and Se 4p.", "The remaining notes are on the crystal's structure and ground state.", "r²SCAN binds monovalent Cu in oxides too weakly against divalent Cu and the metal, by about 0.1 eV for each Cu atom in our test against measurement. So it makes Cu₂O unstable against CuO and Cu, though the real one is stable."], "values": {"filled_shells": {"Ba 5p": {"electrons_per_atom": 5.9, "centre_eV": -12.07, "lower_mark_eV": -12.7, "upper_mark_eV": -11.0}, "Cu 3d": {"electrons_per_atom": 9.3, "centre_eV": -2.86, "lower_mark_eV": -4.8, "upper_mark_eV": -1.3}, "O 2p": {"electrons_per_atom": 5.2, "centre_eV": -3.06, "lower_mark_eV": -5.5, "upper_mark_eV": -1.2}, "Se 4p": {"electrons_per_atom": 5.3, "centre_eV": -2.11, "lower_mark_eV": -2.9, "upper_mark_eV": -1.6}}, "states_at_the_fermi_level_per_eV_per_atom": 0.16, "mean_states_per_eV_per_atom_in_ranges_from_the_fermi_level": {"−1.5 to 0 eV": 0.56, "−0.3 to 0 eV": 0.12, "0 to 0.3 eV": 0.23, "0 to 1.5 eV": 0.13}, "shares_at_the_fermi_level_percent": {"Cu 3d": 49, "O 2p": 38, "Ba 5d": 2, "Se 4p": 1, "the rest": 9}, "states_at_the_fermi_level_per_eV_per_atom_of_its_element": {"Ba 5d": 0.013, "Cu 3d": 0.36, "O 2p": 0.14, "Se 4p": 0.022}}, "structure": {"cell": {"a": 7.844}, "sites": [["Ba", "8c", 0.25, 0.25, 0.25], ["Cu", "6b", 0, 0.5, 0.5], ["O", "12d", 0.25, 0, 0.5], ["Se", "2a", 0, 0, 0]], "relaxed_in": "r²SCAN", "starting_structure": "a calculated one from the Materials Project"}, "ground_state": {"method": "r²SCAN", "program": "our DFT code", "energy_above_hull_meV_per_atom": 9, "magnetic_order": "none"}, "notes_on_the_results": {"notes": ["Within 1.5 eV of the Fermi level the density of states, per eV and atom and averaged over about 0.1 eV, is highest (1.72) at the lower end of that range. Within 1.5 eV of the Fermi level it is lowest (0.054) at +0.45 eV."]}, "run_times": {"this_property": ["Our DFT code, r²SCAN single point with density of states, 2 runs (14 atoms, 7×7×7 k-mesh, 12×12×12 k-mesh for the density of states): 14 to 25 s each on 16 vCPUs.", "Of these, the runs added for the analysis of the shells (methods run: r²SCAN) used 6.7 vCPU-minutes.", "Of these, the runs added for the analysis of the Fermi level (methods run: r²SCAN) used 3.7 vCPU-minutes.", "A calculation may also rest on runs that weren't added for it."]}}